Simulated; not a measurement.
{"material": "monolayer SnSe on Ti(0001)", "family": "contacts to monolayer semiconductors", "design": {"channel": "SnSe", "contact": "Ti", "face": null}, "system": "monolayer SnSe on Ti(0001)", "channel": "SnSe", "contact": "Ti", "contact_structure": "hcp", "contact_face": "(0001)", "method": "One unstrained sheet on a slab of the contact, relaxed in r²SCAN+rVV10 by our DFT code, with 0.1 eV of Gaussian smearing, from a structure that the learned potential PET-MAD had chosen and relaxed. The Fermi level and the electrostatic potential are from r²SCAN+rVV10 single points in our DFT code. The work of separation is from r²SCAN+rVV10 single points on the whole and its two parts, in our DFT code. The free sheet's HSE06 band edges, from our DFT code, with corrections for spin–orbit coupling and the k-mesh from r²SCAN+rVV10 in VASP 6.6.1 (our patched build), are placed by the electrostatic potential at the sheet's innermost atoms. The values are the cells' weighted mean.", "check_against_measurements": {"summary": "Against published spectra of 18 monolayers on clean conductors (such as those of Bruix et al.), hole barriers were 0.20 eV off (root mean square, and 0.64 at worst), and the change from one channel to another 0.13 eV off, while three monolayer transistors' electron barriers (Xing et al. and Liu et al.) were 0.16 to 0.63 eV under the calculated ones. The change from one contact to another is much less sure: in those spectra it was 0.23 eV off, no better than predicting no change (0.20), and in devices, mostly of thicker flakes that were calculated as one sheet, it was 0.34 eV off against 0.42, a gain that rests on one laboratory's series, with only 5 of 14 large calculated changes measured at half their size or more. One more measured contact gave no result, as its relaxation didn't settle. A later comparison, with one spectrum each of MoSSe, WSSe, PtTe₂, phosphorene, arsenene and PbI₂ (such as that of Sakano et al.), was worse: their hole barriers were 0.38 eV off (0.73 for phosphorene), and a change of channel 0.41 eV, against 0.73 for predicting none. Beyond those, only the dichalcogenides of Mo and W, PtSe₂, InSe and GaSe were compared. The other properties, the metallic compounds and most of the other contacts weren't.", "properties": {"electron barrier": {"bar": "missed, with an error of 0.23 eV in a change of contact in spectra, against 0.20 for predicting no change, though it met the bar in devices and, over all the spectra, for a change of channel", "least_change_taken_as_resolved": "0.45 eV"}, "hole barrier": {"bar": "missed, with an error of 0.23 eV in a change of contact in spectra, against 0.20 for predicting no change, though it met the bar in devices and, over all the spectra, for a change of channel", "least_change_taken_as_resolved": "0.45 eV"}}, "failed": {"a barrier's change between two contacts, against spectra": "an error in a change of 0.23 eV, against a bar of 0.40 and 0.20 for predicting no change, though it beat that against devices"}}, "limits": "This is an ideal, clean and static contact to an undoped sheet, unlike a metal that is evaporated straight onto one. The free sheet's edges are moved rigidly, which leaves out the contact's screening of the gap and the mixing of their states. Barriers read from transistors can be far lower. Only pure Fe, Co and Ni have spin, and no charge density wave is looked for, though a contact's free top layer can relax into one. The sheet can shift one thin slab's work function by up to about 0.3 eV.", "caution": "Some of these results are doubtful; see the notes after them.", "definitions": "The electron barrier is the sheet's conduction edge less the Fermi level, and the hole barrier the Fermi level less its valence edge. The spacing is between the two facing planes of atoms. Each element of the sheet's lower face counts as a plane of its own, and the spacing is to the mean height of whichever lies lower. The work of separation parts the two without letting either relax.", "free_sheet": {"structure": "puckered", "lattice_A": [4.163, 4.5], "ionisation_energy_eV": 4.752, "electron_affinity_eV": 3.206}, "values": {"electron_barrier_eV": 0.862, "hole_barrier_eV": 0.684, "work_function_of_slab_underside_eV": 4.594, "vacuum_level_change_on_adding_sheet_eV": -0.048, "rigid_work_of_separation_J_per_m2": 4.507, "spacing_between_outer_planes_A": 1.886}, "cells": [{"contact_thickness": "4 planes", "contact_strains": [0.0247, -0.0149], "area_A2": 112.41, "weight": 0.5, "values": {"electron_barrier_eV": 0.843, "hole_barrier_eV": 0.702, "work_function_of_slab_underside_eV": 4.584, "vacuum_level_change_on_adding_sheet_eV": -0.059, "rigid_work_of_separation_J_per_m2": 4.49, "spacing_between_outer_planes_A": 1.88}, "largest_force_eV_per_A": 0.018, "structure_from_learned_potential": {"cell_A": [[0.0, 9.0, 0.0], [-12.489, -4.5, 0.0], [0.0, 0.0, 26.454]], "symbols": ["Sn", "Sn", "Se", "Se", "Sn", "Sn", "Se", "Se", "Sn", "Sn", "Se", "Se", "Sn", "Sn", "Se", "Se", "Sn", "Sn", "Se", "Se", "Sn", "Sn", "Se", "Se", "Ti", "Ti", "Ti", "Ti", "Ti", "Ti", "Ti", "Ti", "Ti", "Ti", "Ti", "Ti", "Ti", "Ti", "Ti", "Ti", "Ti", "Ti", "Ti", "Ti", "Ti", "Ti", "Ti", "Ti", "Ti", "Ti", "Ti", "Ti", "Ti", "Ti", "Ti", "Ti", "Ti", "Ti", "Ti", "Ti", "Ti", "Ti", "Ti", "Ti", "Ti", "Ti", "Ti", "Ti", "Ti", "Ti", "Ti", "Ti", "Ti", "Ti", "Ti", "Ti", "Ti", "Ti", "Ti", "Ti", "Ti", "Ti", "Ti", "Ti"], "positions_A": [[-11.003, 7.477, 16.314], [-6.566, 11.074, 19.124], [-8.75, 8.955, 19.454], [-7.898, 9.2, 15.666], [-7.953, 12.036, 16.419], [-6.884, 15.917, 19.37], [-8.66, 13.959, 18.95], [-8.097, 14.991, 15.655], [-5.696, 7.414, 16.505], [-2.561, 11.245, 19.04], [-4.52, 9.331, 18.832], [-4.5, 10.533, 15.651], [-5.317, 13.386, 16.244], [-2.356, 15.504, 18.808], [-4.539, 13.163, 18.727], [-2.422, 15.053, 15.732], [-1.403, 9.066, 16.114], [1.967, 11.376, 19.224], [-0.577, 8.6, 18.498], [1.508, 9.107, 15.686], [-1.474, 12.002, 16.314], [1.655, 15.476, 18.713], [-0.364, 13.89, 19.427], [1.444, 14.857, 15.854], [0.038, -0.005, 13.682], [-0.004, 2.962, 13.825], [-2.487, 1.474, 13.937], [-4.919, -0.093, 13.877], [-7.339, -1.49, 13.807], [-9.914, -2.946, 13.864], [-0.094, 5.981, 13.92], [-2.404, 4.385, 13.846], [-4.892, 3.071, 13.751], [-7.334, 1.583, 13.738], [-9.896, -0.018, 13.94], [-2.384, 7.606, 13.794], [-4.733, 6.028, 14.038], [-7.365, 4.44, 13.841], [-9.903, 2.957, 14.013], [-1.665, 0.0, 11.584], [-1.665, 3.0, 11.584], [-4.163, 1.5, 11.584], [-6.661, 0.0, 11.584], [-9.159, -1.5, 11.584], [-11.657, -3.0, 11.584], [-1.665, 6.0, 11.584], [-4.163, 4.5, 11.584], [-6.661, 3.0, 11.584], [-9.159, 1.5, 11.584], [-11.657, 0.0, 11.584], [-4.163, 7.5, 11.584], [-6.661, 6.0, 11.584], [-9.159, 4.5, 11.584], [-11.657, 3.0, 11.584], [0.0, 0.0, 9.17], [0.0, 3.0, 9.17], [-2.498, 1.5, 9.17], [-4.996, 0.0, 9.17], [-7.494, -1.5, 9.17], [-9.992, -3.0, 9.17], [0.0, 6.0, 9.17], [-2.498, 4.5, 9.17], [-4.996, 3.0, 9.17], [-7.494, 1.5, 9.17], [-9.992, 0.0, 9.17], [-2.498, 7.5, 9.17], [-4.996, 6.0, 9.17], [-7.494, 4.5, 9.17], [-9.992, 3.0, 9.17], [-1.665, 0.0, 7.0], [-1.665, 3.0, 7.0], [-4.163, 1.5, 7.0], [-6.661, 0.0, 7.0], [-9.159, -1.5, 7.0], [-11.657, -3.0, 7.0], [-1.665, 6.0, 7.0], [-4.163, 4.5, 7.0], [-6.661, 3.0, 7.0], [-9.159, 1.5, 7.0], [-11.657, 0.0, 7.0], [-4.163, 7.5, 7.0], [-6.661, 6.0, 7.0], [-9.159, 4.5, 7.0], [-11.657, 3.0, 7.0]]}, "structure_after_dft": {"cell_A": [[0.0, 9.0, 0.0], [-12.489, -4.5, 0.0], [0.0, 0.0, 26.454]], "symbols": ["Sn", "Sn", "Se", "Se", "Sn", "Sn", "Se", "Se", "Sn", "Sn", "Se", "Se", "Sn", "Sn", "Se", "Se", "Sn", "Sn", "Se", "Se", "Sn", "Sn", "Se", "Se", "Ti", "Ti", "Ti", "Ti", "Ti", "Ti", "Ti", "Ti", "Ti", "Ti", "Ti", "Ti", "Ti", "Ti", "Ti", "Ti", "Ti", "Ti", "Ti", "Ti", "Ti", "Ti", "Ti", "Ti", "Ti", "Ti", "Ti", "Ti", "Ti", "Ti", "Ti", "Ti", "Ti", "Ti", "Ti", "Ti", "Ti", "Ti", "Ti", "Ti", "Ti", "Ti", "Ti", "Ti", "Ti", "Ti", "Ti", "Ti", "Ti", "Ti", "Ti", "Ti", "Ti", "Ti", "Ti", "Ti", "Ti", "Ti", "Ti", "Ti"], "positions_A": [[-10.991, 7.344, 16.323], [-6.491, 10.984, 19.028], [-8.766, 8.8, 19.436], [-7.974, 9.17, 15.692], [-7.993, 12.064, 16.514], [-6.832, 15.765, 19.285], [-8.642, 13.84, 18.906], [-8.134, 15.025, 15.666], [-5.691, 7.423, 16.497], [-2.487, 11.084, 18.894], [-4.45, 9.188, 18.646], [-4.711, 10.556, 15.603], [-5.344, 13.42, 16.217], [-2.247, 15.386, 18.842], [-4.522, 13.042, 18.646], [-2.453, 15.013, 15.752], [-1.522, 8.926, 16.073], [1.922, 11.246, 19.203], [-0.61, 8.528, 18.425], [1.546, 9.043, 15.684], [-1.444, 11.914, 16.202], [1.847, 15.306, 18.665], [-0.218, 13.806, 19.409], [1.44, 14.798, 15.825], [0.02, 0.055, 13.719], [0.046, 2.985, 13.779], [-2.517, 1.503, 13.873], [-4.882, -0.103, 13.797], [-7.326, -1.492, 13.79], [-9.907, -2.96, 13.809], [-0.066, 6.014, 13.89], [-2.373, 4.42, 13.812], [-4.85, 3.087, 13.694], [-7.296, 1.575, 13.783], [-9.885, -0.018, 13.886], [-2.368, 7.579, 13.767], [-4.751, 6.034, 13.986], [-7.333, 4.467, 13.844], [-9.886, 2.962, 13.929], [-1.665, 0.0, 11.603], [-1.665, 3.0, 11.603], [-4.163, 1.5, 11.603], [-6.661, 0.0, 11.603], [-9.159, -1.5, 11.603], [-11.657, -3.0, 11.603], [-1.665, 6.0, 11.603], [-4.163, 4.5, 11.603], [-6.661, 3.0, 11.603], [-9.159, 1.5, 11.603], [-11.657, 0.0, 11.603], [-4.163, 7.5, 11.603], [-6.661, 6.0, 11.603], [-9.159, 4.5, 11.603], [-11.657, 3.0, 11.603], [0.0, 0.0, 9.197], [0.0, 3.0, 9.197], [-2.498, 1.5, 9.197], [-4.996, 0.0, 9.197], [-7.494, -1.5, 9.197], [-9.992, -3.0, 9.197], [0.0, 6.0, 9.197], [-2.498, 4.5, 9.197], [-4.996, 3.0, 9.197], [-7.494, 1.5, 9.197], [-9.992, 0.0, 9.197], [-2.498, 7.5, 9.197], [-4.996, 6.0, 9.197], [-7.494, 4.5, 9.197], [-9.992, 3.0, 9.197], [-1.665, 0.0, 7.053], [-1.665, 3.0, 7.053], [-4.163, 1.5, 7.053], [-6.661, 0.0, 7.053], [-9.159, -1.5, 7.053], [-11.657, -3.0, 7.053], [-1.665, 6.0, 7.053], [-4.163, 4.5, 7.053], [-6.661, 3.0, 7.053], [-9.159, 1.5, 7.053], [-11.657, 0.0, 7.053], [-4.163, 7.5, 7.053], [-6.661, 6.0, 7.053], [-9.159, 4.5, 7.053], [-11.657, 3.0, 7.053]]}}, {"contact_thickness": "5 planes", "contact_strains": [0.0247, -0.0149], "area_A2": 112.41, "weight": 0.5, "values": {"electron_barrier_eV": 0.88, "hole_barrier_eV": 0.665, "work_function_of_slab_underside_eV": 4.604, "vacuum_level_change_on_adding_sheet_eV": -0.038, "rigid_work_of_separation_J_per_m2": 4.523, "spacing_between_outer_planes_A": 1.891}, "largest_force_eV_per_A": 0.033, "structure_from_learned_potential": {"cell_A": [[0.0, 9.0, 0.0], [-12.489, -4.5, 0.0], [0.0, 0.0, 28.786]], "symbols": ["Sn", "Sn", "Se", "Se", "Sn", "Sn", "Se", "Se", "Sn", "Sn", "Se", "Se", "Sn", "Sn", "Se", "Se", "Sn", "Sn", "Se", "Se", "Sn", "Sn", "Se", "Se", "Ti", "Ti", "Ti", "Ti", "Ti", "Ti", "Ti", "Ti", "Ti", "Ti", "Ti", "Ti", "Ti", "Ti", "Ti", "Ti", "Ti", "Ti", "Ti", "Ti", "Ti", "Ti", "Ti", "Ti", "Ti", "Ti", "Ti", "Ti", "Ti", "Ti", "Ti", "Ti", "Ti", "Ti", "Ti", "Ti", "Ti", "Ti", "Ti", "Ti", "Ti", "Ti", "Ti", "Ti", "Ti", "Ti", "Ti", "Ti", "Ti", "Ti", "Ti", "Ti", "Ti", "Ti", "Ti", "Ti", "Ti", "Ti", "Ti", "Ti", "Ti", "Ti", "Ti", "Ti", "Ti", "Ti", "Ti", "Ti", "Ti", "Ti", "Ti", "Ti", "Ti", "Ti", "Ti"], "positions_A": [[-10.997, 7.483, 18.646], [-6.547, 11.107, 21.475], [-8.746, 8.974, 21.786], [-7.892, 9.2, 17.993], [-7.94, 12.031, 18.745], [-6.863, 15.944, 21.694], [-8.637, 13.984, 21.282], [-8.086, 14.992, 17.984], [-5.688, 7.412, 18.828], [-2.544, 11.261, 21.395], [-4.507, 9.362, 21.226], [-4.495, 10.524, 17.99], [-5.306, 13.391, 18.576], [-2.334, 15.53, 21.142], [-4.526, 13.182, 21.06], [-2.407, 15.055, 18.065], [-1.392, 9.078, 18.443], [1.98, 11.387, 21.559], [-0.569, 8.628, 20.83], [1.515, 9.112, 18.013], [-1.469, 12.015, 18.65], [1.683, 15.482, 21.053], [-0.345, 13.913, 21.765], [1.452, 14.863, 18.19], [0.043, -0.011, 16.009], [-0.003, 2.959, 16.16], [-2.482, 1.473, 16.274], [-4.918, -0.097, 16.212], [-7.334, -1.489, 16.135], [-9.909, -2.944, 16.194], [-0.09, 5.981, 16.26], [-2.4, 4.384, 16.181], [-4.887, 3.07, 16.089], [-7.336, 1.582, 16.064], [-9.894, -0.019, 16.274], [-2.381, 7.605, 16.126], [-4.724, 6.029, 16.372], [-7.357, 4.437, 16.171], [-9.896, 2.956, 16.348], [-1.665, 0.0, 13.905], [-1.665, 3.0, 13.905], [-4.163, 1.5, 13.905], [-6.661, 0.0, 13.905], [-9.159, -1.5, 13.905], [-11.657, -3.0, 13.905], [-1.665, 6.0, 13.905], [-4.163, 4.5, 13.905], [-6.661, 3.0, 13.905], [-9.159, 1.5, 13.905], [-11.657, 0.0, 13.905], [-4.163, 7.5, 13.905], [-6.661, 6.0, 13.905], [-9.159, 4.5, 13.905], [-11.657, 3.0, 13.905], [0.0, 0.0, 11.559], [0.0, 3.0, 11.559], [-2.498, 1.5, 11.559], [-4.996, 0.0, 11.559], [-7.494, -1.5, 11.559], [-9.992, -3.0, 11.559], [0.0, 6.0, 11.559], [-2.498, 4.5, 11.559], [-4.996, 3.0, 11.559], [-7.494, 1.5, 11.559], [-9.992, 0.0, 11.559], [-2.498, 7.5, 11.559], [-4.996, 6.0, 11.559], [-7.494, 4.5, 11.559], [-9.992, 3.0, 11.559], [-1.665, 0.0, 9.175], [-1.665, 3.0, 9.175], [-4.163, 1.5, 9.175], [-6.661, 0.0, 9.175], [-9.159, -1.5, 9.175], [-11.657, -3.0, 9.175], [-1.665, 6.0, 9.175], [-4.163, 4.5, 9.175], [-6.661, 3.0, 9.175], [-9.159, 1.5, 9.175], [-11.657, 0.0, 9.175], [-4.163, 7.5, 9.175], [-6.661, 6.0, 9.175], [-9.159, 4.5, 9.175], [-11.657, 3.0, 9.175], [0.0, 0.0, 7.0], [0.0, 3.0, 7.0], [-2.498, 1.5, 7.0], [-4.996, 0.0, 7.0], [-7.494, -1.5, 7.0], [-9.992, -3.0, 7.0], [0.0, 6.0, 7.0], [-2.498, 4.5, 7.0], [-4.996, 3.0, 7.0], [-7.494, 1.5, 7.0], [-9.992, 0.0, 7.0], [-2.498, 7.5, 7.0], [-4.996, 6.0, 7.0], [-7.494, 4.5, 7.0], [-9.992, 3.0, 7.0]]}, "structure_after_dft": {"cell_A": [[0.0, 9.0, 0.0], [-12.489, -4.5, 0.0], [0.0, 0.0, 28.786]], "symbols": ["Sn", "Sn", "Se", "Se", "Sn", "Sn", "Se", "Se", "Sn", "Sn", "Se", "Se", "Sn", "Sn", "Se", "Se", "Sn", "Sn", "Se", "Se", "Sn", "Sn", "Se", "Se", "Ti", "Ti", "Ti", "Ti", "Ti", "Ti", "Ti", "Ti", "Ti", "Ti", "Ti", "Ti", "Ti", "Ti", "Ti", "Ti", "Ti", "Ti", "Ti", "Ti", "Ti", "Ti", "Ti", "Ti", "Ti", "Ti", "Ti", "Ti", "Ti", "Ti", "Ti", "Ti", "Ti", "Ti", "Ti", "Ti", "Ti", "Ti", "Ti", "Ti", "Ti", "Ti", "Ti", "Ti", "Ti", "Ti", "Ti", "Ti", "Ti", "Ti", "Ti", "Ti", "Ti", "Ti", "Ti", "Ti", "Ti", "Ti", "Ti", "Ti", "Ti", "Ti", "Ti", "Ti", "Ti", "Ti", "Ti", "Ti", "Ti", "Ti", "Ti", "Ti", "Ti", "Ti", "Ti"], "positions_A": [[-11.014, 7.373, 18.636], [-6.526, 11.063, 21.387], [-8.784, 8.872, 21.744], [-7.986, 9.18, 18.01], [-7.973, 12.055, 18.78], [-6.838, 15.833, 21.62], [-8.648, 13.92, 21.273], [-8.129, 15.014, 17.997], [-5.726, 7.424, 18.794], [-2.515, 11.162, 21.25], [-4.485, 9.299, 21.067], [-4.677, 10.537, 17.939], [-5.302, 13.425, 18.512], [-2.27, 15.456, 21.173], [-4.558, 13.125, 20.966], [-2.469, 15.041, 18.068], [-1.519, 8.96, 18.383], [1.917, 11.3, 21.531], [-0.647, 8.613, 20.753], [1.54, 9.055, 18.003], [-1.474, 11.948, 18.522], [1.833, 15.376, 20.98], [-0.237, 13.889, 21.731], [1.434, 14.816, 18.144], [0.013, 0.056, 16.031], [0.026, 2.984, 16.093], [-2.522, 1.508, 16.176], [-4.91, -0.095, 16.112], [-7.348, -1.488, 16.103], [-9.916, -2.953, 16.13], [-0.081, 6.015, 16.209], [-2.402, 4.427, 16.122], [-4.876, 3.071, 16.017], [-7.319, 1.573, 16.086], [-9.903, -0.015, 16.204], [-2.376, 7.587, 16.083], [-4.779, 6.044, 16.283], [-7.354, 4.464, 16.148], [-9.906, 2.966, 16.236], [-1.665, 0.0, 13.894], [-1.665, 3.0, 13.894], [-4.163, 1.5, 13.894], [-6.661, 0.0, 13.894], [-9.159, -1.5, 13.894], [-11.657, -3.0, 13.894], [-1.665, 6.0, 13.894], [-4.163, 4.5, 13.894], [-6.661, 3.0, 13.894], [-9.159, 1.5, 13.894], [-11.657, 0.0, 13.894], [-4.163, 7.5, 13.894], [-6.661, 6.0, 13.894], [-9.159, 4.5, 13.894], [-11.657, 3.0, 13.894], [0.0, 0.0, 11.588], [0.0, 3.0, 11.588], [-2.498, 1.5, 11.588], [-4.996, 0.0, 11.588], [-7.494, -1.5, 11.588], [-9.992, -3.0, 11.588], [0.0, 6.0, 11.588], [-2.498, 4.5, 11.588], [-4.996, 3.0, 11.588], [-7.494, 1.5, 11.588], [-9.992, 0.0, 11.588], [-2.498, 7.5, 11.588], [-4.996, 6.0, 11.588], [-7.494, 4.5, 11.588], [-9.992, 3.0, 11.588], [-1.665, 0.0, 9.219], [-1.665, 3.0, 9.219], [-4.163, 1.5, 9.219], [-6.661, 0.0, 9.219], [-9.159, -1.5, 9.219], [-11.657, -3.0, 9.219], [-1.665, 6.0, 9.219], [-4.163, 4.5, 9.219], [-6.661, 3.0, 9.219], [-9.159, 1.5, 9.219], [-11.657, 0.0, 9.219], [-4.163, 7.5, 9.219], [-6.661, 6.0, 9.219], [-9.159, 4.5, 9.219], [-11.657, 3.0, 9.219], [0.0, 0.0, 7.071], [0.0, 3.0, 7.071], [-2.498, 1.5, 7.071], [-4.996, 0.0, 7.071], [-7.494, -1.5, 7.071], [-9.992, -3.0, 7.071], [0.0, 6.0, 7.071], [-2.498, 4.5, 7.071], [-4.996, 3.0, 7.071], [-7.494, 1.5, 7.071], [-9.992, 0.0, 7.071], [-2.498, 7.5, 7.071], [-4.996, 6.0, 7.071], [-7.494, 4.5, 7.071], [-9.992, 3.0, 7.071]]}}], "notes_on_the_results": {"notes": ["a bond in the sheet has changed by over 10%, so the barriers only say where the free sheet's edges would lie"]}, "run_times": ["starting structure from the learned potential PET-MAD, 2 runs (84 to 99 atoms): 146 to 158 s each on 16 vCPUs (AMD EPYC).", "r²SCAN+rVV10 relaxation in our DFT code (84 atoms): 1,456 s on 16 vCPUs (Intel Xeon).", "r²SCAN+rVV10 single point in our DFT code, 2 runs (84 to 99 atoms): 156 to 210 s each on 60 vCPUs (AMD EPYC).", "r²SCAN+rVV10 single points on the whole and its two parts in our DFT code (84 atoms): 165 s on 16 vCPUs (AMD EPYC).", "r²SCAN+rVV10 relaxation in our DFT code (99 atoms): 620 s on 60 vCPUs (AMD EPYC).", "r²SCAN+rVV10 single points on the whole and its two parts in our DFT code (99 atoms): 186 s on 60 vCPUs (AMD EPYC)."]}